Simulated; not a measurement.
{"formula": "NaAl(CO3)(OH)2", "space_group": "Imma", "property": "effective masses", "method": {"name": "r²SCAN without spin–orbit coupling or phonons, as the bare bands' conductivity masses, averaged over each edge's carriers at 300 K", "program": "The DFT code and BoltzTraP2 26.3.1", "known_error": "We have no test on bands as narrow as its holes', whose masses depend strongly on the functional, and whose real carriers often hop as small polarons, while in our tests the electrons' masses of 12 semiconductors were 8% off HSE06's."}, "notes": ["A carrier's mass is the harmonic mean over directions.", "The distance to the next band is the least at one k-point, among the states within 0.1 eV of the edge.", "Coordinates of k are in the reciprocal axes of the conventional cell.", "The remaining notes are on the crystal's structure and ground state.", "The gap in r²SCAN is typically 20 to 30% too narrow, by our tests."], "values": {"electron_mass_mₑ": 0.57, "electron_masses_by_direction_mₑ": {"along b": 0.55, "along a": 0.59, "along c": 0.59}, "electron_density_of_states_mass_mₑ": 0.57, "effective_density_of_conduction_states_at_300_K_per_cm3": 1.1e+19, "conduction_bottom_at": "Γ", "distance_to_the_next_conduction_band_eV": 0.58, "hole_mass_mₑ": 7.6, "hole_masses_by_direction_mₑ": {"along c": 4.8, "along a": 7.2, "along b": 21}, "hole_density_of_states_mass_mₑ": 10, "effective_density_of_valence_states_at_300_K_per_cm3": 8.2e+20, "valence_top_at": "near k = (0, 0.02, 0.74)", "distance_to_the_next_valence_band_eV": 0.03}, "structure": {"cell": {"a": 5.577, "b": 6.731, "c": 10.38}, "sites": [["Na", "4a", 0, 0, 0], ["Al", "4c", 0.25, 0.25, 0.25], ["H", "8h", 0, 0.0502, 0.72], ["C", "4e", 0, 0.25, 0.4983], ["O", "4e", 0, 0.25, 0.6192], ["O", "8h", 0, 0.0677, 0.2246], ["O", "8i", 0.2018, 0.25, 0.4352]], "relaxed_in": "r²SCAN", "starting_structure": "a calculated one from the Materials Project"}, "ground_state": {"method": "r²SCAN", "program": "dft", "energy_above_hull_meV_per_atom": 0, "magnetic_order": "none"}, "notes_on_the_results": {"notes": ["The remaining notes are on the crystal's structure and ground state.", "The crystal's relaxation began in space group Ima2 with 20 atoms in the primitive cell, and ended within 0.03 Å of the higher symmetry of space group Imma."]}, "run_times": {"this_property": ["r²SCAN single point with band energies, 5 runs (20 atoms, 48 k-points): from 7 s (bands at 51 k-points) to 14 s (bands at 320 k-points) on 16 vCPUs (AMD EPYC), summing to 53 s.", "r²SCAN single point with band energies (20 atoms, 48 k-points, bands at 1 k-point): 8 s on 4 vCPUs (AMD EPYC).", "BoltzTraP2, band interpolation and Boltzmann transport (20 atoms, 3 bands, 378 irreducible k-points): 4 s on 4 vCPUs (AMD EPYC).", "Together these used 15 vCPU-minutes."]}}